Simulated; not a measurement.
{"formula": "C14H10N4S2", "space_group": "P2_1/c", "property": "orbital make-up of the electronic states", "method": {"name": "r²SCAN+rVV10, with Löwdin's projections of the states", "program": "our DFT code", "known_error": "In our tests on 61 crystals, our DFT code and VASP agreed within 0.05 eV on a centre and 1 point on a share nine times in ten, but another choice of orbitals often changes a share by 10 to 60% of itself, and typically moves a centre by 0.1 eV, or by 0.3 for an early metal's d and 0.7 for a metal's p."}, "notes": ["Our DFT code projects the states on free atoms' orbitals, made orthogonal by Löwdin's method, and our own script averages over energy, so counts and shares are approximate.", "A shell's centre is the mean energy of the middle 80% of its filled states, over all its element's atoms, and its marks are the means around their 10% and 90% points. Its count includes its share of the bonds, so a formally empty shell has one too.", "Energies are from the valence-band top, and states are counted down to −12 eV. A shell may have gaps between its marks, so its centre is a mean and needn't be a level. Weight in a distant band can pull a mark far out, and the centre too.", "The shares of the highest filled and the lowest empty state are means over any states that are degenerate with them. Those within 0.3 eV can differ, since a flatter band nearby can outweigh that state.", "The rest of the states lies in shells that aren't named, such as most elements' outer s, or in no orbital, as between the atoms.", "The remaining notes are on the crystal's structure and ground state.", "In a crystal of molecules, the gap in r²SCAN+rVV10 was typically 35 to 45% narrower than by G₀W₀ in our tests."], "caution": "Some of these results are doubtful; see the notes after them.", "structure": {"cell": {"a": 3.833, "b": 6.985, "c": 23.717, "beta": 102.99}, "sites": [["C", "4e", 0.012, 0.029, 0.4715], ["C", "4e", 0.0436, 0.5361, 0.1287], ["C", "4e", 0.1131, 0.2103, 0.3867], ["C", "4e", 0.0999, 0.0661, 0.5802], ["C", "4e", 0.2666, 0.5387, 0.3601], ["C", "4e", 0.2867, 0.192, 0.7972], ["C", "4e", 0.3631, 0.61, 0.3122], ["H", "4e", 0.1227, 0.4879, 0.1732], ["H", "4e", 0.2186, 0.605, 0.3987], ["H", "4e", 0.2295, 0.2046, 0.5833], ["H", "4e", 0.2773, 0.3349, 0.7795], ["H", "4e", 0.42, 0.7436, 0.8027], ["N", "4e", 0.2159, 0.1553, 0.8502], ["N", "4e", 0.3754, 0.465, 0.2733], ["S", "4e", 0.1936, 0.2499, 0.4604]], "relaxed_in": "r²SCAN+rVV10", "starting_structure": "a measured one from the Crystallography Open Database"}, "values": {"filled_shells": {"C 2p": {"electrons_per_atom": 2.7, "centre_eV": -5.55, "lower_mark_eV": -10.0, "upper_mark_eV": -1.2}, "H 1s": {"electrons_per_atom": 0.7, "centre_eV": -7.22, "lower_mark_eV": -10.4, "upper_mark_eV": -5.0}, "N 2p": {"electrons_per_atom": 3.2, "centre_eV": -5.16, "lower_mark_eV": -10.6, "upper_mark_eV": -1.9}, "S 3p": {"electrons_per_atom": 3.8, "centre_eV": -4.26, "lower_mark_eV": -8.2, "upper_mark_eV": -1.7}}, "shares_within_0.3_eV_of_the_valence_band_top_percent": {"C 2p": 87, "N 2p": 10, "S 3p": 1, "the rest": 1}, "shares_within_0.3_eV_of_the_conduction_band_bottom_percent": {"C 2p": 75, "S 3p": 16, "N 2p": 3, "H 1s": 1, "the rest": 5}, "shares_of_the_highest_filled_state_percent": {"C 2p": 86, "N 2p": 12, "S 3p": 1, "the rest": 1}, "shares_of_the_lowest_empty_state_percent": {"C 2p": 73, "S 3p": 15, "N 2p": 2, "H 1s": 1, "the rest": 8}}, "ground_state": {"method": "r²SCAN+rVV10", "program": "our DFT code", "energy_above_hull_meV_per_atom": 264, "magnetic_order": "none"}, "notes_on_the_results": {"notes": ["What a shell has below the lowest energy that is counted, as in the 2s bands of N, O and F, is left out, so its count can be short. That limit may run through a band here, so the marks and centres of H 1s and N 2p may depend on it.", "The remaining notes are on the crystal's structure and ground state.", "The crystal's relaxation moved far from the starting structure.", "Its volume ends 6% smaller and its cell's b ends 7% shorter than in the measured structure from which it began. The calculation leaves out thermal and zero-point expansion."]}, "run_times": {"this_property": ["Our DFT code, r²SCAN+rVV10 single point with density of states (60 atoms, 84 k-points, 360-point k-mesh for the density of states): 3.1 min on 16 vCPUs (Intel Xeon)."]}}